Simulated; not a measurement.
{"step": "CH2NCCH* → CHCNCH* + H*", "face": "CoAl(110)", "about": "Part of a network of reactions for the thermal atomic layer deposition of CoAl on itself. The slab was cut from the crystal at rev-vdW-DF2's lattice (a = 2.839 Å), and is 6.2 Å thick, with its lowest 50% of atoms held and Al and Co outermost. It's the face that NiAl and RhAl have lowest in rev-vdW-DF2, and its surface energy is 5% above that of CoAl's own lowest, (210), at the middle of the film's range of chemical potentials. In rev-vdW-DF2's tests of this slab with Cl, CO and an adatom, a finer k-mesh than the energies' moved an energy of adsorption by up to 0.02 eV (0.8%), a wider cell (where the site was the same) by 0.006 eV (0.3%), and more held layers by 0.04 eV (1.9%), where the percentages are of those energies' mean size. The clean slab has no moment in rev-vdW-DF2, but r²SCAN+rVV10 has a magnetic state that is 41 meV an atom lower, which isn't used.", "method": "Plane-wave PAW DFT in our DFT code. rev-vdW-DF2 made the structures and vibrations, from starts that learned potentials proposed, and r²SCAN+rVV10, optB88-vdW and RPBE are single points on those structures. optB88-vdW is close kin to rev-vdW-DF2, so their agreement shows little, and RPBE has no dispersion, so it binds large fragments too weakly. A star marks what is adsorbed. Each fragment is alone in its cell on a clean face, where a film that grows is crowded and rough. Energies are electronic, with no zero-point energy unless they say so. The slab is Al32Co32, with its lowest 32 atoms held, in a cell of 0.91 nm² by 22.5 Å, with a dipole correction. Its k-mesh is 2×2 shifted for structures and 3×3 shifted for energies, which are extrapolated from a Gaussian smearing of 0.2 eV. Each energy had a search for lower electronic states. rev-vdW-DF2's also tested for a magnet, and the other methods have spin only where it found one. Wavenumbers are with the slab held still, so by the reduced mass the stretch of a bond to one of its atoms is too low, by up to about half where that atom is much the lighter. Reactants and products are each at their lowest found, and apart, from runs that aren't among those timed here. Free molecules and solids were relaxed in rev-vdW-DF2 too, in cells and meshes of their own, and each method has one cutoff for them and the slab. Atoms count as bonded within 1.22 times the sum of their covalent radii plus 0.1 Å, and hollows of different stacking aren't told apart.", "search": "The learned potential PET-MAD began 18 scans and 40 guesses with the bonds half made, and refined the lowest, which it also tried at 24 other places. Another learned potential climbed from 32 copies of the lowest tops. DFT tried 4 of the lowest paths, and a lower one may exist. Moves between sites and conformers are taken to be faster than the step. One calculator jumped between all these structures, which is the likely cause of any warning on its trajectory's energy.", "known_errors": ["Against 15 barriers of small molecules on Ru, Rh, Ir and NiAl, derived from measurements (three are those of functionals that match molecular beams, one of them RPBE), the mean absolute error was 0.41 eV (46% of the mean size) in rev-vdW-DF2, 0.50 (55%) in r²SCAN+rVV10, 0.35 (39%) in optB88-vdW and 0.16 (18%) in RPBE. On average rev-vdW-DF2 put the 7 from the gas 0.56 eV (77%) too low, the 5 splittings on the surface 0.29 eV (31%) too low and the 3 recombinations 0.28 eV (22%) too high. In rev-vdW-DF2, 29 differences between them of over 0.2 eV (0.87 on average) were 58% off, and 86% had the right sign. So rev-vdW-DF2 missed our pass mark (0.2 eV and 25%, with differences under 50% off and 85% right in sign). RPBE met it. Trends between faces are barely tested. No measured case had a halogen, a precursor or a large ligand, or was on Mo or a silicide.", "A random 162 steps were searched again on PET-MAD alone, about three times as hard and from another seed. In rev-vdW-DF2 its top was over 0.1 eV lower (about 14% of a typical barrier) in 24, and that much higher in 11. Only 10 of the lower ones were converged saddles that lead to the products, and those were at most 0.5 eV lower.", "As a test of the program alone, VASP made r²SCAN+rVV10 single points on the same structures for 1099 steps of smaller fragments without spin. Its barriers differed from our DFT code's by a mean 0.004 eV (0.6% of their mean size), and by at most 0.03."], "outcome": "The top is a saddle that was converged on DFT's forces, with a negative curvature along its mode. DFT relaxations from its two sides gave the structures before and after it. Those could stop at 0.05 eV/Å, so either may be a shelf and no true minimum.", "top_above_the_reactants_eV": {"rev-vdW-DF2": 0.36, "r²SCAN+rVV10": 0.37, "optB88-vdW": 0.43, "RPBE": 0.42, "range": "0.07 eV, 18% of their mean size (0.07 eV without RPBE)"}, "top_above_the_free_molecule_eV": {"rev-vdW-DF2": -3.05, "r²SCAN+rVV10": -3.53, "optB88-vdW": -2.78, "RPBE": -1.81, "range": "1.72 eV, 62% of their mean size (0.75 eV without RPBE)", "signs": "agree"}, "reaction_energy_eV": {"rev-vdW-DF2": -0.53, "r²SCAN+rVV10": -0.61, "optB88-vdW": -0.48, "RPBE": -0.49, "range": "0.13 eV, 25% of their mean size (0.13 eV without RPBE)", "signs": "agree"}, "rates": {"about": "By transition-state theory, at kT/h over the highest in free energy of the top and the two sides, with no tunnelling, diffusion or count of equivalent paths. Where two fragments meet, a constant is per site, and is to be multiplied by both coverages. The adsorbate's atoms vibrate harmonically on a rigid slab, with imaginary modes and those under 50 cm⁻¹ raised to that, which understates the entropy of what is loosely bound.", "°C": [200, 300, 400], "forward": {"rev-vdW-DF2_zero_point_change_to_the_top_eV": -0.15, "rev-vdW-DF2_prefactor_over_the_top_at_300_°C_per_s": "1.5e+13", "log10_rate_constant_per_s": {"rev-vdW-DF2": [10.9, 11.4, 11.7], "r²SCAN+rVV10": [10.8, 11.3, 11.6], "optB88-vdW": [10.1, 10.7, 11.2], "RPBE": [10.3, 10.8, 11.3], "range": [0.8, 0.7, 0.5], "range_without_RPBE": [0.8, 0.7, 0.5]}}, "backward": {"rev-vdW-DF2_zero_point_change_to_the_top_eV": -0.02, "rev-vdW-DF2_prefactor_over_the_top_at_300_°C_per_s": "9.6e+12", "log10_rate_constant_per_s": {"rev-vdW-DF2": [3.7, 5.3, 6.5], "r²SCAN+rVV10": [2.7, 4.6, 5.9], "optB88-vdW": [3.4, 5.1, 6.3], "RPBE": [3.4, 5.1, 6.3], "range": [1.0, 0.7, 0.6], "range_without_RPBE": [1.0, 0.7, 0.6]}}, "from_the_gas": {"about": "Of an ideal gas that is trapped at every collision, and then either leaves or takes this step, on 15 sites a nm².", "collisions_per_site_and_s_at_10_Pa": [11000.0, 10000.0, 9300.0], "log10_chance_per_collision": {"rev-vdW-DF2": [0.0, 0.0, 0.0], "r²SCAN+rVV10": [0.0, 0.0, 0.0], "optB88-vdW": [0.0, 0.0, 0.0], "RPBE": [0.0, 0.0, 0.0], "range": [0.0, 0.0, 0.0], "range_without_RPBE": [0.0, 0.0, 0.0]}}}, "in_rev-vdW-DF2": {"apart": {"CH2NCCH*": "C to 1 Al and 2 Co; C to 1 Al and 1 Co (×2); N to 1 Al", "CHCNCH*": "C to 1 Al and 2 Co (×2); N to 1 Al; C to 1 Al and 1 Co", "H*": "H to 2 Co"}, "along_the_path": {"before": {"eV_against_the_top_on_the_structures_mesh": -0.09, "parting_C5–H6_Å": 1.21, "bonded": "C to 1 Al and 2 Co (×3); N to 1 Al; H to 1 Co"}, "top": {"eV_against_the_top_on_the_structures_mesh": 0.0, "parting_C5–H6_Å": 1.55, "bonded": "C to 1 Al and 2 Co (×3); N to 1 Al; H to 1 Co"}, "after": {"eV_against_the_top_on_the_structures_mesh": -0.89, "parting_C5–H6_Å": 3.92, "bonded": "C to 1 Al and 2 Co (×2); N to 1 Al; C to 1 Al and 1 Co; H to 1 Al and 2 Co"}}, "at_the_top": {"bonds_to_the_slab_Å": {"C1–Co(s)": [2.04, 2.06], "C1–Al(s)": [2.13], "C3–Al(s)": [2.04], "C3–Co(s)": [2.05, 2.11], "N4–Al(s)": [2.38], "C5–Al(s)": [2.18], "C5–Co(s)": [2.19, 2.24], "H6–Co(s)": [1.54]}, "own_bonds_Å": {"C1–H2": 1.1, "C1–C3": 1.38, "C3–N4": 1.35, "N4–C5": 1.38, "C5–H7": 1.09}, "bader_charge_e": -1.76, "bader_charges_e": {"C1": -0.66, "H2": 0.09, "C3": -0.11, "N4": -1.02, "C5": -0.04, "H6": -0.09, "H7": 0.08}, "work_function_eV": {"clean": 5.0, "with_it": 4.82}, "d_band_centre_of_the_bonded_atoms_when_clean_eV": -0.72, "largest_move_of_a_slab_atom_Å": 0.36, "wavenumbers_cm-1": "734i 114 221 283 288 303 353 452 501 527 606 737 871 885 988 1096 1239 1458 1772 3012 3036", "structure_Å": "C1 0.00 0.00 1.40; H2 -0.45 0.31 2.35; C3 1.15 -0.76 1.29; N4 2.00 -1.50 2.03; C5 3.06 -2.19 1.49; H6 4.17 -1.11 1.39; H7 3.57 -2.80 2.24; Al(s) -1.29 0.95 -0.01; Co(s) 1.21 0.75 -0.09; Co(s) -0.32 -1.35 -0.11; Al(s) 2.11 -1.50 -0.35; Co(s) 4.50 -1.49 -0.07; Co(s) 2.95 -3.70 -0.09"}}, "notes": ["No barrier was sought between the gas and its adsorbed state."], "run_times": ["a search for a fragment's poses with the learned potential PET-MAD (71 atoms): 282 s on 16 vCPUs (AMD EPYC).", "a search for a step's saddles with the learned potential PET-MAD (71 atoms): 468 s on 16 vCPUs (AMD EPYC).", "rev-vdW-DF2 search for a saddle and its ends in our DFT code, with the learned potential PET-MAD choosing the steps, 2 runs (71 atoms): 242 to 1,139 s each on 16 vCPUs (AMD EPYC, Intel Xeon).", "rev-vdW-DF2 relaxation of a slab in our DFT code (64 atoms): 17 s on 16 vCPUs (AMD EPYC).", "rev-vdW-DF2 single point on a slab in our DFT code, with a search for lower electronic states, 3 runs (64 to 71 atoms): 11 to 610 s each on 16 vCPUs (AMD EPYC, Intel Xeon).", "r²SCAN+rVV10 single point on a slab in our DFT code, with a search for lower electronic states, 2 runs (64 to 71 atoms): 62 to 70 s each on 16 vCPUs (AMD EPYC).", "optB88-vdW single point on a slab in our DFT code, with a search for lower electronic states, 2 runs (64 to 71 atoms): 23 to 28 s each on 16 vCPUs (AMD EPYC).", "RPBE single point on a slab in our DFT code, with a search for lower electronic states, 2 runs (64 to 71 atoms): 15 to 32 s each on 16 vCPUs (AMD EPYC).", "searches for saddles and their ends with a learned potential, and not DFT (71 atoms): 30 s on one shared H100.", "rev-vdW-DF2 force constants of an adsorbate by finite differences in our DFT code, 2 runs (71 atoms): 551 to 575 s each on 16 vCPUs (Intel Xeon)."]}